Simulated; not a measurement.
{"formula": "Y2AgCuO4", "space_group": "P-6m2", "property": "relaxed structure and formation energy", "method": {"name": "r²SCAN", "program": "dft", "known_error": "On oxides and halides in our tests, it missed measured formation enthalpies by 0.07 eV per atom and volumes by 1% on average. Its competing phases and elements may have used any of our builds. Put on one zero, their energies agreed within 0.13 meV per atom in nine of ten, but about one magnetic run in fifty ended in another state."}, "notes": ["A learned potential took the relaxation's first steps, and DFT finished it. No distortion of lower symmetry was looked for, except any that an order of spins or orbitals brings, so the crystal may be unstable against one.", "The hull is built from a list of measured and predicted phases of these elements, in the same method. Most of those were relaxed by a learned potential and then loosely by DFT, which in a few left the potential's cell as it was.", "In our tests the cohesive energies of 22 transition metals missed by 0.4 eV per atom on average, and a compound carries its elements' errors in proportion.", "A label such as O1 counts that element's sites, in the structure's order.", "The formation energy is relative to fcc Ag, hcp Y (ferromagnetic in r²SCAN, unlike the real metal; the moments lower that metal by about 40 meV per Y atom), fcc Cu and O₂ molecules.", "Our list of phases has no other structure of this formula, so none was compared.", "r²SCAN binds monovalent Cu in oxides too weakly against divalent Cu and the metal, by about 0.1 eV for each Cu atom in our test against measurement. So it makes Cu₂O unstable against CuO and Cu, though the real one is stable.", "r²SCAN puts Cu's and Ag's filled d levels too high, so such a compound's gap is typically 0.8 to 1.5 eV too narrow, and can close."], "values": {"formation_energy_eV_per_atom": -2.536, "energy_above_hull_meV_per_atom": 76, "cohesive_energy_eV_per_atom": 5.83, "band_gap_eV": 2.36, "gap_is_direct": false, "least_direct_gap_eV": 2.69, "density_g_per_cm3": 5.39, "volume_Å3_per_atom": 15.9, "magnetic_order": "none", "dimensions_of_bonding": 3, "is_polar": false, "nearest_neighbours_Å": {"Cu–O": 1.81, "Ag–O": 2.06, "Y–O": 2.28}, "neighbours": {"Ag": "2 O at 2.06 Å (180° apart)", "Y": "6 O at 2.28 Å [YO₆ octahedron, angles 79 to 101°]", "Cu": "2 O at 1.81 Å (180° apart)", "O1": "1 Ag at 2.06 Å and 3 Y at 2.28 Å", "O2": "1 Cu at 1.81 Å and 3 Y at 2.28 Å"}, "shortest_distances_of_other_pairs_Å": {"Y–Cu": 3.49, "Ag–Ag": 3.52, "Y–Y": 3.52, "Cu–Cu": 3.52, "Ag–Y": 3.7}, "lowest_mixture_of_other_formulas": [{"formula": "Y2O3", "space_group": "Ia-3", "share_of_atoms": 0.625, "formation_energy_eV_per_atom": -3.871, "structure_is_from": "the Materials Project"}, {"formula": "CuO", "space_group": "C2/c", "share_of_atoms": 0.25, "formation_energy_eV_per_atom": -0.771, "structure_is_from": "the Materials Project"}, {"formula": "Ag", "share_of_atoms": 0.125}], "energy_above_that_mixture_meV_per_atom": 76}, "structure": {"cell": {"a": 3.518, "c": 11.87}, "sites": [["Ag", "1a", 0, 0, 0], ["Y", "2h", "1/3", "2/3", 0.2607], ["Cu", "1f", "2/3", "1/3", 0.5], ["O", "2g", 0, 0, 0.1734], ["O", "2i", "2/3", "1/3", 0.3476]], "relaxed_in": "r²SCAN", "before_relaxation": {"source": "a calculated one from the Open Quantum Materials Database", "space_group": "P-6m2", "cell": {"a": 3.51, "c": 11.998}, "sites": [["Ag", "1a", 0, 0, 0], ["Y", "2h", "1/3", "2/3", 0.2605], ["Cu", "1f", "2/3", "1/3", 0.5], ["O", "2g", 0, 0, 0.1728], ["O", "2i", "2/3", "1/3", 0.3485]]}}, "notes_on_the_results": {"notes": ["Through its 6 O, Y shares edges with 6 Y. That count leaves out Ag and Cu.", "No moments survive from a start with parallel spins.", "The band gap is indirect, from H to Γ. The least direct gap lies at Γ."]}, "run_times": {"relaxation_and_ground_state": ["The learned potential PET-MAD, first guess at the structure, which DFT may not use (8 atoms): 10 s on 4 vCPUs (AMD EPYC).", "r²SCAN single point, 2 runs (8 atoms): 11 s (98 k-points, spin-polarised) and 12 s (484 k-points) on 4 vCPUs (AMD EPYC).", "r²SCAN relaxation (8 atoms, 98 k-points, 4 steps): 13 s on 4 vCPUs (AMD EPYC).", "r²SCAN single point with band energies, 2 runs (8 atoms, 98 k-points): 8 s (bands at 6 k-points) and 12 s (bands at 58 k-points) on 4 vCPUs (AMD EPYC).", "Together these used 4.4 vCPU-minutes."]}}